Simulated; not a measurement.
{"defect": "interstitial O", "place": "0.4 Å into the amorphous SiO₂ from interface 2, amorphous InGaZnO₄ over amorphous SiO₂", "stack": "amorphous SiO₂ on amorphous InGaZnO₄ (model 2)", "series": ["interstitial O in a stack of amorphous SiO₂ on amorphous InGaZnO₄ (model 2), by its depth at interface 2, amorphous InGaZnO₄ over amorphous SiO₂"], "model": "The clean cell has 245 atoms and is 11.0 × 11.0 Å in the plane. It repeats 14 Å of amorphous InGaZnO₄ and 13 Å of amorphous SiO₂, with no vacuum. The periodic stack has 14 Å of amorphous InGaZnO₄ and 13 Å of amorphous SiO₂, with two abrupt interfaces and no hydrogen. Both glasses were melted and quenched together, with walls to keep their cations from mixing, on the learned potential NEP89, and then annealed on the learned potential PET-MAD, while a restraint kept the layers from polarising along the normal. This one was chosen from 8 that r²SCAN relaxed, by their energies, gaps, built-in fields and odd coordinations. r²SCAN aged it by keeping whichever of 280 local disturbances lowered it, and relaxed its atoms and its period at a fixed area. It is one model of many possible local structures.", "method": "Plane-wave PAW DFT in our DFT code, with waves that fade out about a cutoff of 510 eV and end at 561, the one k-point (¼, ¼, ¼) and 0.01 eV of Gaussian smearing. The meta-GGA r²SCAN and the screened hybrid HSE06 each relaxed all the atoms, at a fixed lattice. The learned potential PET-MAD, which knows no charge, relaxed 80 starts near this site and proposed 32 forms. Rough neutral single points, and then the relaxed states' orbitals, suggested which charges could be stable with the Fermi level between about -0.8 and 4.2 eV on HSE06's scale below. No charge past ±4 was tried, nor past ±2 in a cell that differs from the clean one only by an O atom or an added H. r²SCAN relaxed the likeliest forms, and some that were built by rule, with the charge +2, +1, 0, −1 or −2. In each charge that it held, it also relaxed any new form among the lowest two that another learned potential found from those forms and 32 or more distortions. That search had two rounds, whose starts and forms are counted together, repeats included. The second had more and other distortions, and handed up to twice as many forms to r²SCAN. HSE06 relaxed the lowest of them and further starts, with the charge +2, +1, 0, −1 or −2. Each charge's lowest state was then solved again, in every functional, with a free spin and a search for lower electronic states. A charge counts only if it stays at the defect. Its periodic images are removed by this study's own solution of Komsa and Pasquarello's model, with a Gaussian charge and a fitted dipole between layers of calculated permittivity, lined up at the far atoms. As a check, HSE06 relaxed each state again in a cell of twice the area, without that search. A layer's band edges are calculated apart, in the same functional on a k-mesh, and lined up by the potential at its inner atoms. They are the bulk material's, and lack a thin layer's confinement, though a monolayer's are those of the lone sheet. A crystal's have r²SCAN's shift from spin–orbit coupling, which nothing else has, and a glass's lie in the tails of its bands. No energy has vibrations or temperature.", "known_errors": "Against 10 measured levels of dangling bonds at Si and SiC under SiO₂, HSE06 was 0.58 eV off on average (28% of the gap). That failed our check, as it did no better between like cases than predicting no change. On Si its +1/0 levels were on average 0.31 eV too low (28%), and its 0/−1 levels 0.13 eV too high (12%). On SiC those of a C adatom over a second-layer C, which may not be the measured centre, were 2.01 eV too high (62%). Against 46 measured levels of main-group defects in bulk crystals, placed in the middle of such stacks' channels, HSE06 gave a value for 43, and was 0.13 eV off on average (7% of the gap). That missed our marks, but beat predicting no change between like cases. Against 24 measured levels of transition metals placed likewise, HSE06 was 0.18 eV off on average (13% of the gap). That passed our check. Against 9 measured levels in insulators, which are less surely assigned, HSE06 gave a value for 7, and was 0.54 eV off on average (8% of the insulator's calculated gap), mostly too low. That missed our marks, but beat predicting no change between like cases. Against 36 measured valence offsets at insulators, HSE06 was 0.73 eV off on average (36% of their size), mostly too low. That missed our marks, but beat predicting no change between like cases. HSE06's isotropic hyperfine couplings were a median of 22% from 9 measured ones. That missed our marks, but beat predicting no change between like cases. This stack's HSE06 barrier for holes from amorphous InGaZnO₄ into amorphous SiO₂, as a mean over its interfaces, is 0.48 eV (30%) under one laboratory's measurement. A 4×4 k-mesh moved r²SCAN's formation energies of seven defects by up to 0.03 eV (about 1%) in a stack on Si that is 12 Å wide, and a Si vacancy's by 0.18 eV (about 5%) in one of 11 Å. The search for forms had one round unless the method says two, and it can miss a lower one, above all in a glass. After one round, a harder search put some charge over 0.1 eV lower in r²SCAN in 18 of 70 random defects, by 0.55 eV on average (19% of those formation energies) and up to 1.3. After two, a third round did so in 8 of 50 others, by 0.47 eV on average (23% of those formation energies) and up to 1.0. A state with fewer than two unpaired electrons had our DFT code's light search for lower electronic states, and its standard one lowered none of 180 such states. In 139 defects, VASP's r²SCAN levels on the same structures differed by 0.02 eV on average (0.8% of the first layer's HSE06 gap).", "notes": ["In HSE06 these atoms have left their sites in the clean stack, by up to 1.9 Å: in charge −1, O137. The energies and levels of such a charge include that rearrangement.", "In HSE06's charge −2 the added atom has pushed one of the stack's own over 2 Å away. The place given is the added atom's, and the trap may lie several Å from it.", "In HSE06's charge −2 the atoms that have moved or rebonded reach nearly or right across the cell, so that form may need its own periodic images. ", "The defect may have further levels in its own layer's wider gap, since a charge whose orbital lies in the bands of amorphous InGaZnO₄ can't be kept on it here."], "conventions": "Edges, levels and orbitals count from each functional's own valence edge of amorphous InGaZnO₄, where that layer comes nearest to the defect. A formation energy has the Fermi level there, and exchanges atoms with O₂ molecules. Atoms keep their numbers in the clean stack. The near atoms' places count from the defect's centre, with z across the layers. Each is at its periodic image nearest that, so a bond may cross the cell's edge. An IAO charge is an atom's charge in our DFT code's intrinsic atomic orbitals. A distortion includes any shift of whole layers against each other, which so small a cell can exaggerate.", "band_edges_eV": {"HSE06": {"amorphous InGaZnO₄": {"valence": 0.0, "conduction": 2.62}, "amorphous SiO₂": {"valence": -0.75, "conduction": 6.72}}, "HISS": {"amorphous InGaZnO₄": {"valence": 0.0, "conduction": 3.55}, "amorphous SiO₂": {"valence": -0.9, "conduction": 7.65}}, "TASK": {"amorphous InGaZnO₄": {"valence": 0.0, "conduction": 2.47}, "amorphous SiO₂": {"valence": -0.96, "conduction": 7.54}}, "r²SCAN": {"amorphous InGaZnO₄": {"valence": 0.0, "conduction": 1.51}, "amorphous SiO₂": {"valence": -0.73, "conduction": 5.64}}}, "lowest held charges as the Fermi level rises through the gap of amorphous InGaZnO₄": {"HSE06": ["+2", "+1", "0", "−1", "−2"], "HISS": ["+2", "0", "−1", "−2"], "TASK": ["+1", "−1", "−2"], "r²SCAN": ["+2", "+1", "0", "−1", "−2"]}, "charge_transition_levels": [{"charges": "+2/+1", "eV": {"HSE06": 1.26, "HISS": 1.74, "TASK": 0.0, "r²SCAN": 0.2}, "against amorphous InGaZnO₄": {"in the gap": ["HSE06", "HISS", "TASK", "r²SCAN"]}, "in_HSE06": {"both_charges_can_be_the_lowest": true, "mass_weighted_distortion_angstrom_root_u": 13.3, "note": "The two charges differ in their bonds, so the distortion and any relaxation energy include that rebonding, which may have a barrier.", "from the edges of amorphous InGaZnO₄, eV": {"over_valence": 1.26, "under_conduction": 1.36}, "from the edges of amorphous SiO₂, eV": {"over_valence": 2.01, "under_conduction": 5.46}, "eV in a cell of twice the area": 1.15}}, {"charges": "+1/0", "eV": {"HSE06": 1.29, "HISS": 1.73, "TASK": 0.26, "r²SCAN": 0.42}, "against amorphous InGaZnO₄": {"in the gap": ["HSE06", "HISS", "TASK", "r²SCAN"]}, "in_HSE06": {"both_charges_can_be_the_lowest": true, "mass_weighted_distortion_angstrom_root_u": 5.6, "note": "The two charges differ in their bonds, so the distortion and any relaxation energy include that rebonding, which may have a barrier.", "from the edges of amorphous InGaZnO₄, eV": {"over_valence": 1.29, "under_conduction": 1.33}, "from the edges of amorphous SiO₂, eV": {"over_valence": 2.04, "under_conduction": 5.43}, "at the fixed atoms of charge +1": {"vertical_level_eV": 3.14, "relaxation_energy_eV": 1.85}, "at the fixed atoms of charge 0": {"vertical_level_eV": 0.11}, "eV in a cell of twice the area": 1.27}}, {"charges": "0/−1", "eV": {"HSE06": 1.5, "HISS": 1.94, "TASK": 0.04, "r²SCAN": 0.46}, "against amorphous InGaZnO₄": {"in the gap": ["HSE06", "HISS", "TASK", "r²SCAN"]}, "in_HSE06": {"both_charges_can_be_the_lowest": true, "mass_weighted_distortion_angstrom_root_u": 19.6, "note": "The two charges differ in their bonds, so the distortion and any relaxation energy include that rebonding, which may have a barrier.", "from the edges of amorphous InGaZnO₄, eV": {"over_valence": 1.5, "under_conduction": 1.13}, "from the edges of amorphous SiO₂, eV": {"over_valence": 2.25, "under_conduction": 5.22}, "eV in a cell of twice the area": 1.68}}, {"charges": "−1/−2", "eV": {"HSE06": 1.74, "HISS": 2.33, "r²SCAN": 0.94}, "against amorphous InGaZnO₄": {"in the gap": ["HSE06", "HISS", "TASK", "r²SCAN"]}, "in_HSE06": {"both_charges_can_be_the_lowest": true, "mass_weighted_distortion_angstrom_root_u": 6.8, "note": "The two charges differ in their bonds, so the distortion and any relaxation energy include that rebonding, which may have a barrier.", "from the edges of amorphous InGaZnO₄, eV": {"over_valence": 1.74, "under_conduction": 0.88}, "from the edges of amorphous SiO₂, eV": {"over_valence": 2.5, "under_conduction": 4.98}, "at the fixed atoms of charge −1": {"vertical_level_eV": 3.55}, "at the fixed atoms of charge −2": {"vertical_level_eV": 0.5, "relaxation_energy_eV": 1.24}}}], "U = E(q+1) + E(q−1) − 2E(q), in eV, by q": {"+1": {"HSE06": 0.03, "HISS": -0.01, "TASK": 0.26, "r²SCAN": 0.22}, "0": {"HSE06": 0.21, "HISS": 0.21, "TASK": -0.22, "r²SCAN": 0.03}, "−1": {"HSE06": 0.25, "HISS": 0.39, "r²SCAN": 0.49}}, "charge_states": [{"charge": "+2", "formation_energy_eV": {"r²SCAN": 0.76}, "in_HSE06": {"net_spin_moment_mu_B": 0, "atoms": [{"atom": "O246", "bonds_angstrom": {"O209": 1.407, "O176": 1.424}, "bond_angles_degrees": [108.0], "iao_charge": -0.02}, {"atom": "Ga8", "bonds_angstrom": {"O70": 1.83, "O85": 1.849, "O69": 1.886, "O238": 1.95}, "bond_angles_degrees": [84.8, 102.7, 106.3, 108.1, 112.3, 137.8], "iao_charge": 1.0, "iao_charge_in_the_clean_stack": 1.0}, {"atom": "O188", "bonds_angstrom": {"Zn54": 2.012, "In35": 2.029, "Zn42": 2.087}, "bond_angles_degrees": [82.7, 95.0, 130.6], "iao_charge": -1.1, "iao_charge_in_the_clean_stack": -1.01}, {"atom": "Ga9", "bonds_angstrom": {"O81": 1.819, "O121": 1.831, "O83": 1.853, "O189": 1.855}, "bond_angles_degrees": [97.3, 98.3, 100.2, 105.1, 122.0, 129.4]}, {"atom": "O103", "bonds_angstrom": {"Si166": 1.627, "Zn50": 2.092, "Zn47": 2.133}, "bond_angles_degrees": [107.0, 112.7, 135.3], "iao_charge": -1.08, "iao_charge_in_the_clean_stack": -1.0}, {"atom": "In35", "bonds_angstrom": {"O188": 2.029, "O227": 2.042, "O225": 2.062, "O94": 2.181}, "bond_angles_degrees": [99.9, 101.6, 104.4, 105.9, 107.0, 133.9], "iao_charge": 1.17, "iao_charge_in_the_clean_stack": 1.19}, {"atom": "O209", "bonds_angstrom": {"O246": 1.407, "Zn42": 2.052, "In22": 2.306}, "bond_angles_degrees": [96.8, 110.3, 146.6], "iao_charge": -0.57, "iao_charge_in_the_clean_stack": -1.1}, {"atom": "In40", "bonds_angstrom": {"O215": 2.036, "O82": 2.136, "O122": 2.164, "O181": 2.198, "O78": 2.345}, "iao_charge": 1.25, "iao_charge_in_the_clean_stack": 1.24}], "new_bonds_angstrom": {"Zn42–O188": 2.09, "Zn46–O88": 2.23, "Zn47–O103": 2.13, "O176–O246": 1.42, "O209–O246": 1.41}, "broken_bonds_angstrom": {"Ga8–O188": 2.62, "Ga9–O103": 2.46, "In35–O209": 3.23, "In40–O214": 2.7, "Zn42–O176": 3.35, "Zn46–O188": 2.42, "Zn54–O209": 2.47, "Zn57–O88": 2.66}, "largest_move_of_a_host_atom_angstrom": {"within 5 Å": 1.23, "beyond": 0.42}, "included_correction_for_periodic_images_eV": 0.08, "near_atoms_angstrom": {"O176": [-0.01, -0.23, -0.04], "O246": [-1.0, -1.21, -0.34], "Si142": [1.45, -0.74, -0.73], "Zn43": [-0.54, 1.6, 1.16], "O61": [2.39, 0.46, -0.06], "O209": [-1.13, -2.05, 0.79], "O123": [0.5, 1.42, -2.0], "O236": [-1.67, 0.39, 2.17], "O83": [1.75, -2.15, -0.06], "O64": [1.51, -0.77, -2.33], "O124": [-0.87, 2.85, -0.26], "Zn54": [-0.45, -1.04, 2.94], "Zn41": [2.21, 0.75, 2.12], "O189": [1.49, -0.96, 2.61], "Si163": [0.51, 0.27, -3.13], "O139": [0.8, 2.13, 2.49], "Zn42": [-1.15, 1.58], "Ga9": [2.4, -2.27, 1.67], "In22": [0.01, -4.02, 0.44], "O188": [-2.16, -2.02, 3.36], "O81": [1.46, -3.74, 2.17], "O121": [4.08, -1.94, 2.31], "O227": [-1.19, -4.8, 1.95], "O103": [3.85, -3.89, 0.52], "In35": [-2.76, -3.89, 2.87], "O94": [-4.16, -3.65, 1.22], "Zn47": [5.34, -2.43, 0.98], "O70": [-4.57, 0.12, 3.9], "Si166": [4.13, -4.38, -1.01], "Zn50": [2.72, -5.27, 1.61], "O85": [-2.5, -0.7, 6.0], "Ga8": [-3.99, -1.2, 5.04], "O69": [-4.68, -2.76, 4.24], "O225": [-3.7, -5.41, 3.91], "O238": [-4.93, -0.99, 6.73], "O215": [5.29, -4.19, 9.46], "In40": [-4.23, -4.09, 10.86], "O181": [-2.46, -3.27, 11.87], "O82": [-5.06, -2.31, 11.72], "O122": [-3.27, 5.12, 11.59], "O78": [5.19, -5.09, 12.29]}}, "change of HSE06's formation energy in a cell of twice the area, eV": 0.08, "higher_forms_without_the_electronic_search": {"r²SCAN": [{"eV_higher": 0.18, "net_spin_moment_mu_B": 0, "new_bonds_angstrom": {"O206–O246": 1.45, "O209–O246": 1.45}, "broken_bonds_angstrom": {"Ga8–O188": 2.9, "In35–O209": 3.2, "Zn54–O209": 3.32}}, {"eV_higher": 0.54, "net_spin_moment_mu_B": 0, "new_bonds_angstrom": {"Si142–O246": 1.72, "O176–O246": 1.38}, "broken_bonds_angstrom": {"Zn43–O176": 3.19, "Si142–O176": 2.52}}, {"eV_higher": 0.89, "net_spin_moment_mu_B": 0, "new_bonds_angstrom": {"Si142–O246": 1.69, "O176–O246": 1.39}, "broken_bonds_angstrom": {"In22–O83": 2.78}}]}}, {"charge": "+1", "formation_energy_eV": {"HISS": -0.29, "r²SCAN": 0.97}, "in_HSE06": {"net_spin_moment_mu_B": 1, "atoms": [{"atom": "O246", "bonds_angstrom": {"O176": 1.307, "Zn42": 2.061}, "bond_angles_degrees": [104.2], "iao_charge": -0.24}, {"atom": "O176", "bonds_angstrom": {"O246": 1.307, "Si142": 1.752}, "bond_angles_degrees": [113.2], "iao_charge": -0.31, "iao_charge_in_the_clean_stack": -1.14}, {"atom": "Zn42", "bonds_angstrom": {"O209": 1.917, "O137": 1.95, "O236": 1.999, "O246": 2.061}, "bond_angles_degrees": [86.7, 95.1, 97.7, 110.4, 122.9, 135.8], "iao_charge": 1.51, "iao_charge_in_the_clean_stack": 1.51}, {"atom": "Zn43", "bonds_angstrom": {"O139": 1.93, "O124": 1.935, "O236": 1.954, "O68": 2.263}, "bond_angles_degrees": [87.2, 88.4, 95.3, 107.0, 125.0, 128.0], "iao_charge": 1.51, "iao_charge_in_the_clean_stack": 1.5}], "new_bonds_angstrom": {"Zn42–O246": 2.06, "Zn43–O68": 2.26, "O176–O246": 1.31}, "broken_bonds_angstrom": {"Zn42–O176": 2.7, "Zn43–O176": 2.59}, "largest_move_of_a_host_atom_angstrom": {"within 5 Å": 0.51, "beyond": 0.2}, "hirshfeld_spins": {"O246": 0.58, "O176": 0.33}, "hyperfine_couplings_MHz": [{"atom": "O246", "isotope": "O-17", "isotropic": -52.1, "principal_values": [-270.2, 55.1, 58.8]}, {"atom": "O176", "isotope": "O-17", "isotropic": -39.0, "principal_values": [-168.0, 23.5, 27.4]}, {"atom": "Zn42", "isotope": "Zn-67", "isotropic": -15.3, "principal_values": [-17.1, -15.5, -13.4]}, {"atom": "O209", "isotope": "O-17", "isotropic": -4.5, "principal_values": [-15.2, 0.8, 0.9]}], "localised_orbitals": [{"eV": 2.24, "spin": "down", "filling": 0.0, "share_on_the_near_atoms": 0.98, "largest_shares": {"O246": 0.56, "O176": 0.32}}], "included_correction_for_periodic_images_eV": 0.06, "near_atoms_angstrom": {"O176": [-0.08, -0.2, -0.16], "O246": [-1.13, -0.75, -0.72], "Si142": [1.43, -0.76, -0.84], "Zn43": [-0.6, 1.83, 1.37], "O61": [2.37, 0.41, -0.17], "O123": [0.39, 1.41, -2.05], "O236": [-1.66, 0.36, 2.08], "O83": [1.61, -2.17, -0.14], "Zn42": [-2.47, -0.97, 0.83], "O64": [1.41, -0.77, -2.44], "O124": [-0.91, 2.85, -0.25], "O189": [1.48, -1.11, 2.49], "Zn54": [-0.55, -1.22, 2.83], "O209": [-1.38, -2.44, 1.41], "Zn41": [2.19, 0.6, 2.25], "Si163": [0.42, 0.29, -3.2], "O139": [0.88, 2.11, 2.58], "O137": [-4.38, -0.64, 0.63], "O68": [-2.0, 3.27, 2.41]}}, "change of HSE06's formation energy in a cell of twice the area, eV": -0.02, "higher_forms_without_the_electronic_search": {"r²SCAN": [{"eV_higher": 0.39, "net_spin_moment_mu_B": 1, "new_bonds_angstrom": {"Zn43–O68": 2.26, "Si142–O246": 1.74, "O176–O246": 1.33}, "broken_bonds_angstrom": {"In22–O83": 2.75, "Zn43–O176": 2.47, "Si142–O176": 2.76}}]}}, {"charge": "0", "formation_energy_eV": {"HISS": 1.44, "r²SCAN": 1.39}, "in_HSE06": {"net_spin_moment_mu_B": 0, "atoms": [{"atom": "O246", "bonds_angstrom": {"O176": 1.455, "Si142": 1.661, "Zn43": 2.051}, "bond_angles_degrees": [104.6, 111.0, 139.5], "iao_charge": -0.61}, {"atom": "Zn43", "bonds_angstrom": {"O124": 1.952, "O236": 1.972, "O139": 1.973, "O246": 2.051}, "bond_angles_degrees": [84.8, 99.8, 102.0, 114.5, 118.7, 131.4], "iao_charge": 1.52, "iao_charge_in_the_clean_stack": 1.5}, {"atom": "O176", "bonds_angstrom": {"O246": 1.455, "Zn42": 1.912}, "bond_angles_degrees": [98.9], "iao_charge": -0.65, "iao_charge_in_the_clean_stack": -1.14}, {"atom": "Si142", "bonds_angstrom": {"O83": 1.596, "O64": 1.613, "O246": 1.661, "O61": 1.672}, "bond_angles_degrees": [96.0, 108.8, 110.8, 111.4, 112.7, 116.2], "iao_charge": 1.8, "iao_charge_in_the_clean_stack": 1.76}], "new_bonds_angstrom": {"Zn43–O246": 2.05, "Si142–O246": 1.66, "O176–O246": 1.45}, "broken_bonds_angstrom": {"Zn43–O176": 2.8, "Si142–O176": 2.57}, "largest_move_of_a_host_atom_angstrom": {"within 5 Å": 1.12, "beyond": 0.14}, "localised_orbitals": [{"eV": 0.5, "spin": "both", "filling": 1.0, "share_on_the_near_atoms": 0.95, "largest_shares": {"O176": 0.56, "O246": 0.21}}], "included_correction_for_periodic_images_eV": 0.0, "near_atoms_angstrom": {"O246": [0.0, 0.0, 0.0], "O176": [-1.21, -0.27, -0.76], "Si142": [1.32, -0.71, -0.71], "Zn43": [-0.46, 1.64, 1.15], "O61": [2.45, 0.37, -0.11], "Zn42": [-2.32, -0.92, 0.65], "O123": [0.41, 1.5, -2.1], "O83": [1.53, -2.16, -0.09], "O236": [-1.61, 0.39, 2.15], "O64": [1.32, -0.76, -2.33], "O124": [-0.87, 2.93, -0.26], "Zn54": [-0.55, -1.21, 2.81], "O209": [-1.36, -2.43, 1.41], "O189": [1.52, -1.11, 2.54], "Zn41": [2.24, 0.6, 2.16], "Si163": [0.36, 0.28, -3.15], "O139": [0.91, 2.1, 2.5]}}, "change of HSE06's formation energy in a cell of twice the area, eV": -0.04, "higher_forms_without_the_electronic_search": {"r²SCAN": [{"eV_higher": 0.1, "net_spin_moment_mu_B": 0, "new_bonds_angstrom": {"In26–O236": 2.3, "Zn42–O206": 2.23, "Zn42–O246": 1.93, "O137–O246": 1.5}, "broken_bonds_angstrom": {"Zn42–O137": 2.89, "Zn42–O236": 3.39}}, {"eV_higher": 0.32, "net_spin_moment_mu_B": 0, "new_bonds_angstrom": {"Si142–O246": 1.65, "O176–O246": 1.48}, "broken_bonds_angstrom": {"In22–O83": 2.81, "Si142–O176": 2.83}}, {"eV_higher": 0.56, "net_spin_moment_mu_B": 0, "new_bonds_angstrom": {"O117–O246": 1.48, "Si147–O246": 1.64}, "broken_bonds_angstrom": {"O117–Si147": 2.43}}, {"eV_higher": 0.92, "net_spin_moment_mu_B": 0, "new_bonds_angstrom": {"O117–O246": 1.47, "Si163–O246": 1.65}, "broken_bonds_angstrom": {"O117–Si163": 2.66}}]}}, {"charge": "−1", "formation_energy_eV": {"HISS": 3.38, "r²SCAN": 1.84}, "in_HSE06": {"net_spin_moment_mu_B": 1, "atoms": [{"atom": "O246", "bonds_angstrom": {"Zn42": 1.898, "Zn47": 2.005}, "bond_angles_degrees": [135.3], "iao_charge": -0.75}, {"atom": "In22", "bonds_angstrom": {"O206": 2.073, "O209": 2.089, "O227": 2.099, "O92": 2.151, "O81": 2.27}, "iao_charge": 1.25, "iao_charge_in_the_clean_stack": 1.26}, {"atom": "O83", "bonds_angstrom": {"Si142": 1.59, "Ga9": 1.849}, "bond_angles_degrees": [130.4], "iao_charge": -0.88, "iao_charge_in_the_clean_stack": -0.85}, {"atom": "Zn41", "bonds_angstrom": {"O219": 1.906, "O189": 1.974, "O137": 1.99}, "bond_angles_degrees": [101.1, 111.1, 136.3], "iao_charge": 1.51, "iao_charge_in_the_clean_stack": 1.5}, {"atom": "O139", "bonds_angstrom": {"Zn43": 1.967, "In26": 2.047, "Zn53": 2.159, "In37": 2.325}, "bond_angles_degrees": [93.9, 95.9, 97.8, 104.0, 104.3, 150.7], "iao_charge_in_the_clean_stack": -1.11}, {"atom": "Zn42", "bonds_angstrom": {"O246": 1.898, "O209": 1.94, "O176": 1.97, "O236": 2.098}, "bond_angles_degrees": [82.0, 93.2, 100.2, 104.6, 116.2, 148.3], "iao_charge": 1.52, "iao_charge_in_the_clean_stack": 1.51}, {"atom": "O137", "bonds_angstrom": {"Si161": 1.609, "Zn47": 1.945, "Zn41": 1.99}, "bond_angles_degrees": [116.4, 121.1, 122.2], "iao_charge": -1.14, "iao_charge_in_the_clean_stack": -1.13}], "new_bonds_angstrom": {"Zn41–O137": 1.99, "Zn42–O246": 1.9, "Zn47–O246": 2.0, "Zn53–O139": 2.16}, "broken_bonds_angstrom": {"In22–O83": 2.84, "Zn41–O139": 3.54, "Zn42–O137": 4.31}, "largest_move_of_a_host_atom_angstrom": {"within 5 Å": 1.95, "beyond": 0.54}, "hirshfeld_spins": {"O246": 0.88}, "hyperfine_couplings_MHz": [{"atom": "O246", "isotope": "O-17", "isotropic": -51.1, "principal_values": [-325.0, 84.3, 87.2]}, {"atom": "Zn42", "isotope": "Zn-67", "isotropic": -37.5, "principal_values": [-42.6, -35.9, -33.9]}, {"atom": "Zn47", "isotope": "Zn-67", "isotropic": -21.0, "principal_values": [-22.7, -20.5, -19.9]}, {"atom": "O209", "isotope": "O-17", "isotropic": -7.9, "principal_values": [-19.5, -2.1, -2.1]}], "localised_orbitals": [{"eV": 3.15, "spin": "down", "filling": 0.0, "share_on_the_near_atoms": 0.97, "largest_shares": {"O246": 0.8}}], "included_correction_for_periodic_images_eV": 0.04, "near_atoms_angstrom": {"O176": [-0.03, 0.0, -0.13], "Si142": [1.39, -0.54, -0.69], "Zn43": [-0.2, 1.63], "Zn42": [-1.71, -0.84, 0.47], "O236": [-1.42, 0.44, 2.11], "O61": [2.52, 0.61, -0.19], "O83": [1.74, -1.99, -0.13], "O123": [0.42, 1.65, -2.21], "O64": [1.44, -0.61, -2.33], "Zn54": [-0.27, -1.18, 2.72], "O209": [-1.14, -2.41, 1.45], "O124": [-0.93, 2.93, -0.32], "Si163": [0.43, 0.35, -3.15], "O189": [1.83, -1.01, 2.47], "O139": [0.74, 2.54, 2.51], "O246": [-3.51, -1.31, 0.08], "Zn41": [3.32, 0.17, 1.94], "Ga9": [2.55, -2.5, 1.45], "In22": [-0.14, -4.0, 0.54], "O206": [-0.85, -3.79, -1.4], "In26": [0.02, 1.63, 4.2], "O81": [1.4, -3.75, 2.18], "O219": [3.44, 1.32, 3.46], "Zn53": [-0.3, 4.41, 2.72], "O137": [5.09, -0.05, 1.07], "Si161": [-5.23, 1.12, 0.2], "O92": [1.15, 5.31, 0.19], "In37": [2.71, 3.24, 3.53], "Zn47": [-5.11, -1.82, 1.17], "O227": [-1.28, -5.15, 1.87]}}, "change of HSE06's formation energy in a cell of twice the area, eV": 0.14, "higher_forms_without_the_electronic_search": {"r²SCAN": [{"eV_higher": 0.04, "net_spin_moment_mu_B": 1, "new_bonds_angstrom": {"Zn41–O137": 2.01, "Zn42–O246": 1.92, "Zn47–O246": 1.91, "Zn53–O139": 2.19, "Si161–O246": 1.8}, "broken_bonds_angstrom": {"Zn41–O139": 3.3, "Zn42–O137": 4.25}}, {"eV_higher": 0.46, "net_spin_moment_mu_B": 1, "new_bonds_angstrom": {"In26–O236": 2.47, "In31–O246": 2.46, "Zn42–O246": 2.07, "Si161–O246": 1.77}}, {"eV_higher": 0.8, "net_spin_moment_mu_B": 1, "new_bonds_angstrom": {"In26–O236": 2.25, "Zn42–O246": 1.79}, "broken_bonds_angstrom": {"Zn42–O137": 2.99, "Zn42–O236": 3.37, "Zn45–O63": 2.7, "Zn54–O228": 2.89}}]}}, {"charge": "−2", "formation_energy_eV": {"HISS": 5.71}, "in_HSE06": {"net_spin_moment_mu_B": 0, "atoms": [{"atom": "O246", "bonds_angstrom": {"Si161": 1.816, "Zn42": 1.869, "Zn47": 1.965}, "bond_angles_degrees": [94.2, 126.5, 137.8], "iao_charge": -1.19}, {"atom": "Zn41", "bonds_angstrom": {"O219": 1.914, "O137": 1.914, "O189": 1.994, "O61": 2.217}, "bond_angles_degrees": [88.1, 96.4, 97.9, 115.8, 123.8, 137.2], "iao_charge": 1.51, "iao_charge_in_the_clean_stack": 1.5}, {"atom": "O139", "bonds_angstrom": {"Zn43": 1.974, "In26": 2.049, "Zn53": 2.164, "In37": 2.296}, "bond_angles_degrees": [96.6, 96.6, 98.2, 99.1, 102.5, 153.2], "iao_charge_in_the_clean_stack": -1.11}, {"atom": "Zn42", "bonds_angstrom": {"O246": 1.869, "O209": 1.949, "O176": 2.049, "O236": 2.233}, "bond_angles_degrees": [77.9, 92.1, 95.5, 102.6, 117.6, 146.8], "iao_charge": 1.49, "iao_charge_in_the_clean_stack": 1.51}, {"atom": "O137", "bonds_angstrom": {"Si161": 1.651, "Zn41": 1.914, "Zn47": 1.937}, "bond_angles_degrees": [100.9, 128.4, 129.9], "iao_charge": -1.16, "iao_charge_in_the_clean_stack": -1.13}, {"atom": "Zn54", "bonds_angstrom": {"O209": 1.963, "O189": 2.073, "O236": 2.08, "O228": 2.084}, "bond_angles_degrees": [81.8, 87.2, 96.5, 117.0, 119.4, 152.9], "iao_charge": 1.48, "iao_charge_in_the_clean_stack": 1.49}, {"atom": "O188", "bonds_angstrom": {"Ga8": 1.927, "Zn46": 1.979, "In35": 2.043}, "bond_angles_degrees": [94.6, 117.3, 136.9], "iao_charge": -0.99, "iao_charge_in_the_clean_stack": -1.01}], "new_bonds_angstrom": {"In26–O236": 2.41, "Zn41–O137": 1.91, "Zn42–O246": 1.87, "Zn47–O246": 1.97, "Zn53–O139": 2.16, "Si161–O246": 1.82}, "broken_bonds_angstrom": {"Zn41–O139": 3.4, "Zn42–O137": 4.24, "Zn54–O188": 2.57}, "largest_move_of_a_host_atom_angstrom": {"within 5 Å": 2.06, "beyond": 0.51}, "localised_orbitals": [{"eV": 0.7, "spin": "both", "filling": 1.0, "share_on_the_near_atoms": 0.88, "largest_shares": {"O246": 0.54, "O101": 0.09}}, {"eV": 1.16, "spin": "both", "filling": 1.0, "share_on_the_near_atoms": 0.91, "largest_shares": {"O137": 0.28, "O246": 0.19, "Zn47": 0.14, "O223": 0.11}}], "included_correction_for_periodic_images_eV": 0.25, "near_atoms_angstrom": {"O176": [-0.1, -0.02, -0.08], "Si142": [1.33, -0.55, -0.64], "Zn43": [-0.19, 1.66, 0.99], "Zn42": [-1.9, -0.76, 0.55], "O61": [2.46, 0.61, -0.17], "O83": [1.68, -2.01, -0.08], "O236": [-1.3, 0.54, 2.26], "O123": [0.39, 1.62, -2.17], "O64": [1.39, -0.65, -2.29], "Zn54": [-0.18, -1.17, 2.64], "O209": [-1.16, -2.34, 1.41], "O124": [-0.95, 2.95, -0.33], "Si163": [0.41, 0.33, -3.12], "O189": [1.88, -1.0, 2.46], "O139": [0.78, 2.57, 2.46], "Zn41": [3.26, 0.31, 1.87], "O246": [-3.76, -0.58, 0.53], "In26": [-0.05, 1.57, 4.05], "O228": [0.21, -0.37, 4.52], "O188": [-2.14, -2.2, 3.95], "O219": [3.38, 1.32, 3.5], "Si161": [-4.98, 0.73, 0.24], "O137": [4.93, -0.18, 1.08], "Zn53": [-0.31, 4.43, 2.66], "In35": [-2.53, -3.75, 2.67], "In37": [2.68, 3.25, 3.54], "Zn47": [-5.06, -1.82, 1.32], "Zn46": [-0.87, -1.83, 5.43], "Ga8": [-3.64, -1.37, 4.82]}}, "higher_forms_without_the_electronic_search": {"r²SCAN": [{"eV_higher": 0.3, "net_spin_moment_mu_B": 0, "new_bonds_angstrom": {"In21–O101": 2.07, "In21–O219": 2.39, "In26–O236": 2.43, "In31–O246": 2.23, "Zn42–O246": 1.97, "Zn53–O92": 2.21, "Si161–O246": 1.69}, "broken_bonds_angstrom": {"Ga2–O84": 2.48, "In21–O178": 3.16, "In21–O225": 3.77, "In22–O92": 2.69, "Zn53–O73": 3.25}}]}}], "to_add_to_HSE06's_formation_energies_eV": {"with O from amorphous SiO₂ that is in equilibrium with the element Si": 4.29}, "agreement_of_the_functionals": {"formation_energies_of_one_sign": "3 of 5"}, "run_times": ["r²SCAN relaxation in our DFT code, 36 runs (245 to 246 atoms): 64 to 1,475 s each on 16 vCPUs (AMD EPYC, AMD EPYC 9755, Intel Xeon).", "search of the defect's forms with the learned potential PET-MAD, 2 runs (246 atoms): 278 to 506 s each on 16 vCPUs (AMD EPYC, Intel Xeon).", "r²SCAN single point with a search for lower states in our DFT code, 6 runs (245 to 246 atoms): 119 to 552 s each on 16 vCPUs (AMD EPYC, Intel Xeon).", "r²SCAN rough single points on the proposed forms in our DFT code, 8 runs (246 atoms): 108 to 275 s each on 16 vCPUs (AMD EPYC, Intel Xeon, Intel Xeon 6975P-C).", "relaxations with a learned potential, and not DFT, 10 runs (246 atoms): 11 to 29 s each on one shared H100.", "HSE06 relaxation in our DFT code, 6 runs (245 to 246 atoms): 499 to 876 s each on 16 vCPUs (AMD EPYC, AMD EPYC 9755, Intel Xeon 6975P-C).", "HSE06 single point with a search for lower states in our DFT code (245 atoms): 36 s on one H200.", "HSE06 relaxation in our DFT code, 3 runs (246 atoms): 639 to 1,609 s each on 32 vCPUs (AMD EPYC, Intel Xeon).", "HSE06 single point with a search for lower states in our DFT code, 9 runs (246 atoms): 966 to 5,923 s each on 32 vCPUs (AMD EPYC, Intel Xeon).", "HISS single point with a search for lower states in our DFT code, 5 runs (246 atoms): 822 to 4,483 s each on 32 vCPUs (AMD EPYC, Intel Xeon).", "HISS single point with a search for lower states in our DFT code (245 atoms): 61 s on one H200.", "TASK single point with a search for lower states in our DFT code, 6 runs (245 to 246 atoms): 170 to 607 s each on 16 vCPUs (AMD EPYC, Intel Xeon, Intel Xeon 6975P-C).", "HSE06 relaxation in our DFT code (490 atoms): 28 s on one H200.", "HSE06 relaxation in our DFT code, 5 runs (491 atoms): 40 to 113 s each on one H100."]}